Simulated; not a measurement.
{"film": "amorphous In–Ga–Zn oxide (In:Ga:Zn = 2:1:2)", "defect": "one added H", "method": "Plane-wave PAW DFT in VASP 6.6.1, with the potentials In_d, Ga_d_GW, Zn, O and H, at 450 eV, in a periodic amorphous cell of about 72 metal atoms, made self-consistent at the one k-point (¼, ¼, ¼). Each run begins with a rough one in PBEsol, which in a charged cell gives a BRMIX warning, as it starts from neutral atoms. Every run is a single point at a structure that r²SCAN relaxed in our DFT code, in a cell that a learned potential had quenched. A defect's structure is a minimum from a search about one site. It needn't be the lowest there, nor its charge the stable one. The cell has one defect for about 100 O, and a uniform background cancels any charge. Its O are matched to the perfect film's by the least movement, which also names any vacant site, and a distance from the defect is from the nearest of that site and its H. r²SCAN and LAK are meta-GGAs, and HSE06 is a screened hybrid. A quadrupole coupling, as NMR sees it, is C_Q = eQV_zz/h, where V_zz is the largest principal value in size of the electric field gradient at the nucleus, with the atoms at rest and no spin. η is that tensor's asymmetry, from 0 to 1, and near 1 the sign of C_Q means little. Q is 2.85783 for ²H, −25.58 for ¹⁷O, 772 for ¹¹⁵In, 107 for ⁷¹Ga and 122 for ⁶⁷Zn, in mb (Pyykkö, Mol. Phys. 116, 1328, 2018), the last good to 8%. The cores are frozen, so their polarisation is left out. The atoms described are any H, any hydroxyl's O, the nearest metal to any H on metal and, where electrons are trapped, the nearby metal or pair of metals whose spheres gain most s electrons in r²SCAN. Beside an H, those must also match the metals that hold the electrons in our DFT code. If that leaves no O or no metal, the most changed one is added, which is that within 4 Å whose 1s level the defect moves most, up or down. In, Ga and Zn count as bonded to O within 2.65, 2.35 and 2.5 Å, and to H within 2.45, 2.2 and 2.25, and H to O within 1.3.", "film's_making": "The film is modelled by 7 cubic, periodic and stoichiometric cells of 161 atoms, with no surface and no hydrogen of their own. A learned potential cooled each from a melt, at 10 K/ps from 1,900 to 700 K, at no pressure. 1 more of this film's cells was dropped for beginning to crystallise. r²SCAN relaxed the cells to zero pressure, though a cube keeps a shear stress of about 1 GPa, and aged them: it put a vacancy (neutral, and +2) or a proton at each O, or a hydride beside each metal atom, relaxed, undid that and relaxed again, and kept any form that was over 0.04 eV lower with no O–O or metal–metal bond. A wider search can still find lower ones. A sputtered or ALD film isn't made so, and its structure may differ.", "known_errors": "Against PySCF's r²SCAN with all electrons in 11 small molecules, the gradients at In, Ga and Zn were on average 10 to 12% too small with the usual potentials, and 2 to 4% with semicore ones, which free the next s and p shells. With either they were about 4% too small at O, and 3% too large at H. In four cells of amorphous InGaZnO₄, semicore potentials raised In's by 10%, Ga's by 9% and Zn's by 4%. No value here is corrected for that. In five defects' cells with the usual potentials, a cutoff of 600 eV or four k-points moved an element's in r²SCAN by under 1% on average. No larger cell was tried, and no second code has repeated a film.", "lab_check": "Against seven measured couplings of Zn, Ga and O in crystalline oxides and hydroxides, r²SCAN's median miss was 20%, which misses our bar of 15%, LAK's 20% and HSE06's 18%. r²SCAN's were 20 to 26% too small at three Ga, 43% at the one Zn, and up to 17% too large at three O. With semicore potentials, which we tried afterwards, its median miss was 18%. We found none at In or H, or in a film.", "series": "Quadrupole couplings: added H atoms in amorphous In–Ga–Zn oxide (In:Ga:Zn = 2:1:2)", "cell": {"name": "cell 3, site 116", "atoms_with_no_defect": "In28 Ga14 Zn28 O91", "side_Å": 12.62, "film's_density_g/cm³": 6.03}, "charge": "−1", "hydrogen_is": "a hydroxyl", "atoms_within_4_Å_of_the_defect_or_described_below,_by_their_numbers_in_this_cell,_xyz_in_Å": "H 161: 0.00 0.00 0.00; O 133: 0.50 -0.66 0.58; O 121: -0.78 0.75 -0.98; Zn 57: 2.14 -0.80 -0.37; Zn 59: -0.80 2.26 0.18; In 1: -2.38 -0.57 -0.71; O 144: -0.17 1.85 1.93; In 7: 0.47 -0.46 2.67; O 125: -1.16 -2.41 -1.22; In 21: -0.28 1.33 -2.96; O 82: 2.01 -1.34 -2.32; In 3: -0.14 -3.43 0.32; O 79: 1.40 2.29 -2.24; O 128: 2.25 -2.69 0.17; O 116: -1.23 -0.56 -3.24; O 135: 0.45 -2.65 2.37; In 25: 0.15 -2.19 -2.87; O 88: -1.55 -0.17 3.33; O 159: 3.64 0.42 -0.43; Zn 66: -1.93 1.57 2.76; O 153: 2.55 0.23 2.71; O 85: 2.51 2.90 0.80; O 120: -1.56 3.48 -0.98; Zn 42: 3.44 1.36 1.39; In 5: -3.43 -1.49 1.73", "about_this_form": ["Its H is bonded as at charge +1, and metals nearby trap the two further electrons. Except in Ga-rich films with no In, such forms nearly always lie over their site's form at +1 in HSE06, even with the Fermi level at the conduction edge.", "The film doesn't go back once this defect is undone, so its changes include a lasting rearrangement."], "nuclei": [{"nucleus": "²H of atom 161", "is": "a hydroxyl's H", "neighbours_(and_how_many_O_each_metal_has)": "nearest O at 1.011 and 1.46 Å; its O has Zn at 1.90 Å (4 O), In at 2.10 Å (6 O)", "C_Q_MHz": {"r²SCAN": 0.163, "LAK": 0.157, "HSE06": 0.162}, "η": {"r²SCAN": 0.06, "LAK": 0.07, "HSE06": 0.06}}, {"nucleus": "¹⁷O of atom 133", "is": "a hydroxyl's O", "neighbours_(and_how_many_O_each_metal_has)": "Zn at 1.90 Å (4 O), In at 2.10 Å (6 O); H at 1.011 Å", "from_the_defect_Å": 1.01, "in_the_perfect_film": "Zn at 1.99 Å (4 O), In at 2.04 Å (5 O), In at 2.08 Å (6 O)", "moved_from_there_Å": 2.8, "in_the_perfect_film_in_r²SCAN": {"C_Q_MHz": 4.57, "η": 0.37}, "C_Q_MHz": {"r²SCAN": 3.97, "LAK": 3.89, "HSE06": 4.08}, "η": {"r²SCAN": 0.58, "LAK": 0.68, "HSE06": 0.6}}, {"nucleus": "¹¹⁵In of atom 5", "is": "a metal with a share of the trapped electrons", "neighbours": "O at 2.14, 2.18, 2.33 and 2.60 Å; nearest metal In at 2.81 Å", "from_the_defect_Å": 4.12, "in_the_perfect_film": "O at 2.04, 2.15, 2.15, 2.16 and 2.36 Å; nearest metal Ga at 3.31 Å", "moved_from_there_Å": 0.26, "s_electrons_gained_in_r²SCAN": 0.15, "in_the_perfect_film_in_r²SCAN": {"C_Q_MHz": -193, "η": 0.47}, "C_Q_MHz": {"r²SCAN": -319, "LAK": -334, "HSE06": -337}, "η": {"r²SCAN": 0.57, "LAK": 0.53, "HSE06": 0.56}}, {"nucleus": "¹¹⁵In of atom 1", "is": "a metal with a share of the trapped electrons", "neighbours": "O at 2.09, 2.15, 2.26 and 2.35 Å; nearest metal In at 2.81 Å", "from_the_defect_Å": 2.55, "in_the_perfect_film": "O at 2.08, 2.16, 2.19, 2.20, 2.20 and 2.31 Å; nearest metal Ga at 2.90 Å", "moved_from_there_Å": 0.48, "s_electrons_gained_in_r²SCAN": 0.11, "in_the_perfect_film_in_r²SCAN": {"C_Q_MHz": 120, "η": 0.19}, "C_Q_MHz": {"r²SCAN": 216, "LAK": 223, "HSE06": 229}, "η": {"r²SCAN": 0.91, "LAK": 0.82, "HSE06": 0.88}}], "other_atoms_within_4_Å": {"columns": "the atom (and its neighbours), its distance from the defect in Å, C_Q in MHz in the perfect film in r²SCAN, the same here in r²SCAN, LAK and HSE06, and η here in r²SCAN", "rows": ["O 121 (In2Zn, was In2Zn2) 1.46 -3.80 3.24 2.97 3.43 0.80", "Zn 57 (4 O) 2.31 -13.8 21.2 21.4 21.7 0.94", "Zn 59 (3 O, was 4 O) 2.40 27.6 55.3 56.1 56.2 0.29", "O 144 (InZn3) 2.68 -3.55 3.59 3.40 3.70 0.42", "In 7 (6 O, was 5 O) 2.75 -165 182 180 191 0.56", "O 125 (In3Zn) 2.94 -1.44 1.54 1.51 1.60 0.63", "In 21 (5 O) 3.25 -219 -180 -178 -188 0.81", "O 82 (In2Zn2) 3.35 2.37 -2.49 2.36 -2.63 0.98", "In 3 (6 O) 3.45 -244 -230 -230 -243 0.24", "O 79 (In3, was In3Zn) 3.50 -2.14 4.74 4.36 4.97 0.30", "O 128 (In3Zn) 3.51 3.24 -2.89 -2.63 -3.12 0.30", "O 116 (In2Ga, was In3Ga) 3.51 -2.33 3.96 3.73 4.10 0.94", "O 135 (In4) 3.59 -3.12 2.29 2.13 2.44 0.34", "In 25 (5 O) 3.61 -199 197 196 205 0.68", "O 88 (In2Zn) 3.67 4.63 3.52 3.31 3.72 0.38", "O 159 (InZn3) 3.69 1.47 -1.89 -1.80 -2.07 0.56", "Zn 66 (3 O, was 4 O) 3.72 -23.8 52.6 53.3 53.8 0.62", "O 153 (InZn3) 3.73 1.87 1.28 1.31 1.31 0.20", "O 85 (Zn3) 3.92 3.65 3.88 3.62 4.04 0.89", "O 120 (In2Zn) 3.94 4.90 3.59 3.16 3.89 0.33", "Zn 42 (4 O) 3.95 -17.7 -20.0 -20.3 -21.2 0.32"]}, "run_times": ["r²SCAN ground state, with core levels and field gradients, in VASP, 2 runs (161 to 162 atoms): 564 to 609 s each on 16 vCPUs (AMD EPYC).", "LAK ground state, with core levels and field gradients, in VASP (162 atoms): 846 s on 16 vCPUs (Intel Xeon).", "HSE06 ground state, with core levels and field gradients, in VASP (162 atoms): 2,324 s on 16 vCPUs (AMD EPYC)."]}